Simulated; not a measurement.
{"formula": "PbSiO3", "space_group": "P2/c", "property": "relaxed structure and ground state", "method": {"name": "AM05", "program": "VASP 6.6.1", "in_general": "The crystal is relaxed with density functional theory in VASP, a plane-wave PAW code, using AM05, a GGA functional, with spin. DFT starts from a learned potential's guess (PET-MAD or PET-OMat) where that lies near the starting structure, and from the starting structure too where the guess goes far. A few collinear magnetic orders are tried wherever a moment survives, and the relaxation keeps the starting symmetry unless such an order lowers it. All this is at 0 K, for perfectly ordered crystals, without zero-point energy, spin–orbit coupling, a Hubbard U or long-range dispersion forces. VASP gives the energies, forces and stresses, and our own optimiser moves the atoms and the cell, with the stress corrected for the finite cutoff.", "caveats": ["Spin–orbit coupling, which is left out, may narrow this gap. In our tests on 186 insulators with lead, pooled over methods from PBE and r²SCAN to hybrids and G₀W₀, it took 0.3 eV off the gap in the median, and up to 1.4."]}, "structure": {"cell": {"a": 11.319, "b": 7.111, "c": 13.12, "beta": 119.57}, "sites": [["Pb", "4g", 0.1294, 0.4506, 0.1785], ["Pb", "4g", 0.2017, 0.1874, 0.8993], ["Pb", "4g", 0.4311, 0.122, 0.3427], ["Si", "4g", 0.1387, 0.093, 0.6062], ["Si", "4g", 0.2476, 0.3231, 0.4612], ["Si", "4g", 0.4643, 0.3678, 0.8463], ["O", "2a", 0, 0, 0], ["O", "2f", 0.5, 0.7306, 0.25], ["O", "4g", 0.1026, 0.2117, 0.6952], ["O", "4g", 0.1411, 0.4651, 0.3594], ["O", "4g", 0.1809, 0.2631, 0.5435], ["O", "4g", 0.2478, 0.074, 0.1639], ["O", "4g", 0.276, 0.1367, 0.4051], ["O", "4g", 0.363, 0.4541, 0.2904], ["O", "4g", 0.388, 0.4412, 0.5448], ["O", "4g", 0.4027, 0.2027, 0.8929]], "relaxed_in": "AM05", "starting_structure": "a measured one from the Crystallography Open Database", "before_relaxation": {"space_group": "P2/c", "cell": {"a": 11.23, "b": 7.08, "c": 12.951, "beta": 119.57}, "sites": [["Pb", "4g", 0.1292, 0.4333, 0.1739], ["Pb", "4g", 0.199, 0.1959, 0.9001], ["Pb", "4g", 0.4373, 0.1143, 0.3469], ["Si", "4g", 0.1378, 0.093, 0.6086], ["Si", "4g", 0.2494, 0.3176, 0.4616], ["Si", "4g", 0.4641, 0.3746, 0.8461], ["O", "2a", 0, 0, 0], ["O", "2f", 0.5, 0.7249, 0.25], ["O", "4g", 0.1005, 0.2065, 0.6964], ["O", "4g", 0.1399, 0.4503, 0.3538], ["O", "4g", 0.1842, 0.2542, 0.5424], ["O", "4g", 0.2501, 0.0735, 0.171], ["O", "4g", 0.289, 0.1272, 0.4159], ["O", "4g", 0.3626, 0.4442, 0.2868], ["O", "4g", 0.3838, 0.4403, 0.5419], ["O", "4g", 0.3999, 0.2125, 0.8929]]}}, "values": {"volume_Å3_per_atom": 15.31, "density_g_per_cm3": 6.15, "band_gap_eV": 3.24, "least_direct_gap_eV": 3.28, "magnetic_order": "none"}, "measured": ["Measured at an unlisted temperature: a = 11.230 Å, b = 7.080 Å, c = 12.951 Å and β = 119.57° (Boucher and Peacor, Zeitschrift für Kristallographie 126, 98, 1968; COD 9008141). The relaxed volume is 2.5% larger. In the measured cell, the relaxed fractional coordinates put every atom within 0.16 Å of its measured place."], "notes_on_the_results": {"notes": ["Relaxed PbSiO₃: space group P2/c, 60 atoms in the primitive cell, 15.31 Å³ per atom, 6.15 g/cm³", "Neighbours: Pb1 has 5 O (3 at 2.31 to 2.44 and 2 at 2.85 to 2.94 Å) [1 more O at 3.04 Å]. Pb2 has 4 O at 2.32 to 2.55 Å [PbO₄, all to one side, with angles of 74 to 167°; 1 more O at 3.04 Å]. Pb3 has 4 O (1 at 2.26, 1 at 2.28 and 2 at 2.47 Å) [PbO₄, all to one side, with angles of 74 to 155°]. Si1, Si2 and Si3 have 4 O at 1.61 to 1.66 Å [SiO₄ tetrahedron, angles 102 to 117°]. O1 has 2 Si at 1.64 Å (180° apart). O2 and O9 have 2 Si at 1.65 to 1.66 Å (130° apart). O3, O7, O8 and O10 have 1 Si at 1.62 to 1.65 Å and 2 Pb at 2.28 to 2.47 Å. O4 has 1 Si at 1.63 Å and 3 Pb (1 at 2.31, 1 at 2.55 and 1 at 2.85 Å). O5 has 2 Si at 1.65 and 1.66 Å (148° apart) and 1 Pb at 2.94 Å. O6 has 1 Si at 1.61 Å and 1 Pb at 2.26 Å (Si–O–Pb 134°). The shortest Si–Si distance is 3.00 Å, Pb–Si 3.39 Å and Pb–Pb 3.48 Å.", "Elemental O couldn't be calculated in AM05, so there is no formation energy.", "Magnetism: no moments survive from a start with parallel spins.", "Band gap (AM05): 3.24 eV, indirect, from a point near k = (0.03, 0.5, −0.4) to the zone-boundary point k = (0, 0.5, 0). At their nearest, the two edges' k-points lie 0.21 Å⁻¹ apart. The least direct gap is 3.28 eV, at the zone-boundary point k = (0.5, 0.5, 0). Spin–orbit coupling, which is left out, may narrow this gap. In our tests on 186 insulators with lead, pooled over methods from PBE and r²SCAN to hybrids and G₀W₀, it took 0.3 eV off the gap in the median, and up to 1.4. Here k is in the reciprocal axes of the conventional cell."]}, "run_times": {"this_calculation": ["The learned potential PET-MAD, first guess at the structure, which DFT may not use (60 atoms): 14 s on 4 vCPUs (Intel Xeon).", "VASP, AM05 single point, 2 runs (60 atoms): 8.9 min (9 k-points, spin-polarised, light settings) and 11 min (24 k-points) on 32 vCPUs.", "The learned potential PET-OMat, finite-difference Hessian to precondition DFT's relaxation (60 atoms): 24 s on 4 vCPUs (AMD EPYC).", "VASP, AM05 relaxation (60 atoms, 9 k-points, 5 steps): 15 min on 32 vCPUs (AMD EPYC).", "VASP, AM05 single point with band energies (60 atoms, 12 k-points, bands at 138 k-points): 70 min on 32 vCPUs (AMD EPYC).", "Together these used 57 vCPU-hours."]}}